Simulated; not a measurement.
{"formula": "Cu2MgGeSe4", "space_group": "I-42m", "property": "barrier to an ion's migration", "of": {"ion": "Cu", "charge": 1, "mechanism": "interstitial", "path": "the easiest"}, "method": {"name": "HSE06 in a supercell, on paths from nudged elastic bands in the learned potential PET-MAD", "program": "The DFT code, with UPET 0.3.1 and ASE 3.30 for the paths", "known_error": "In our tests on 21 barriers of charged defects in insulators, nearly all of them vacancies, HSE06 missed the measured one by 0.16 eV on average and was too low in 17, where r²SCAN missed by 0.13 eV."}, "notes": ["The barrier is the least energy, above the lowest form of one isolated interstitial, at which the hops that were found join into an endless path. The energy to make the interstitial, its binding to other defects, and zero-point motion are left out.", "The supercell has 64 atoms and repeats every 11.4 Å, with the crystal's lattice held. The interstitial is made by adding Cu⁺, against a uniform background charge, so no polaron goes with it. The lattice is r²SCAN's, and HSE06's own could give another barrier. The potential has no notion of charge, so its own energies may be those of another charge.", "The potential's own figures and the hops' lengths come from structures that the learned potential PET-MAD relaxed and DFT didn't. The potential was trained on r²SCAN, and has no notion of charge.", "HSE06 samples the supercell's whole zone with a mesh of 4 k-points.", "The limiting hop is that of DFT's path, and needn't be the one that sets the potential's own barrier.", "The search follows a limited number of forms and hops, and can miss a lower path.", "Fixed settings of the search for hops, unless a run says otherwise: BFGS relaxes the defect's forms to 0.015 eV/Å or for 150 steps, whichever comes first. Each hop is first relaxed halfway along, in up to 5 of the roomiest ways past the atoms in between. Only hops that may bear on a barrier, and a few more, get a band, by one of those ways. Another way gets one only if its middle lies below that band's top, so a lower way can be missed. A band starts with 5 to 9 images between its ends, and has springs of 1 eV/Å² and the improved tangent. FIRE moves it to 0.3 eV/Å or for 25 steps, and then, with its top image climbing and looser limits for the others, to 0.04 eV/Å or for 80 steps. A band that passes a resting place is split there. A top image that hasn't settled is then moved on its own, by BFGS. A hop is given up if its ends relax to other places, if over 0.12 eV/Å is left on its top image, or if an atom jumps over 2.2 Å between images. In a larger cell BFGS relaxes each form and saddle to 0.01 eV/Å or for 110 steps, with a saddle kept from moving along its unstable mode, or along its band if none is found. It counts as lost there if its fastest atom's distance to one of its 4 nearest neighbours changes by over 0.3 Å. Any band still running 120 minutes into the search is stopped, and so is any relaxation at 180 minutes.", "Fixed settings of the denser bands in PET-MAD: up to 12 hops that still have no saddle, and may decide the easiest path or the barrier that was asked for, get such bands from two starts, and keep the lower. Those have 7 to 35 images between their ends, whatever number the run has set, and springs of 5 eV/Å². FIRE moves them whole for up to 250 steps, and only then do their top images climb, by BFGS. They are given up 220 minutes into the search, and in this potential the search's other two limits on time are 180 minutes longer than usual.", "Fixed settings of DFT's correction of a hop: it takes up to 10 quasi-Newton steps, which start from the potential's force constants and move no atom over 0.2 Å. They end once the next is predicted to change the energy by under 0.02 eV, or 0.06 after the last that is allowed, and that change is added. A saddle whose first forces reach 0.15 eV/Å (rms) is also tested by a step off it, if any step is left. HSE06 takes its own such steps after the semilocal functional's, from that one's geometry and force constants wherever it has settled the cell.", "The remaining notes are on the crystal's structure and ground state.", "r²SCAN puts Cu's and Ag's filled d levels too high, so such a compound's gap is typically 0.6 to 1.1 eV too narrow, and can close."], "caution": "Some of these results are doubtful; see the notes after them.", "values": {"barrier_eV": 0.39, "path_crosses_the_crystal": "in the ab plane", "hops_calculated_in_DFT": [{"between": "form A and form C", "atoms_move_by_Å": [2.18, 0.98], "saddle_above_the_lowest_form_eV": 0.39}, {"between": "form A and form D", "length_Å": 2.91, "direction": "along ⟨211⟩", "saddle_above_the_lowest_form_eV": 0.39}, {"between": "form C and form D", "atoms_move_by_Å": [1.03, 0.98], "saddle_above_the_lowest_form_eV": 0.41}, {"between": "form A and form C", "atoms_move_by_Å": [2.21, 1.62], "saddle_above_the_lowest_form_eV": 0.47}, {"between": "form C and form C", "atoms_move_in_step": false, "atoms_move_by_Å": [2.15, 1.62, 0.98], "saddle_above_the_lowest_form_eV": 0.47}], "energy_above_the_lowest_form_eV": {"form A": 0.0, "form C": 0.39, "form D": 0.39}, "by_the_learned_potential_alone": {"barrier_without_size_correction_eV": 0.46, "energies_along_the_limiting_hop_without_size_correction_eV": [0.0, 0.12, 0.25, 0.37, 0.45, 0.48, 0.44], "limiting_hop_bows_by_Å": 0.5}}, "structure": {"cell": {"a": 5.72, "c": 11.06}, "sites": [["Cu", "4d", 0, 0.5, 0.25], ["Mg", "2a", 0, 0, 0], ["Ge", "2b", 0, 0, 0.5], ["Se", "8i", 0.2357, 0.2357, 0.3678]], "relaxed_in": "r²SCAN", "starting_structure": "a calculated one, made by putting other elements into a structure from the Materials Project or the Crystallography Open Database and relaxing it with the learned potential PET-OMat"}, "ground_state": {"method": "r²SCAN", "program": "dft", "energy_above_hull_meV_per_atom": 18, "magnetic_order": "none"}, "notes_on_the_results": {"notes": ["As the potential relaxes it in this supercell, without DFT, the interstitial can rest in several forms. Form A is at (0.00, 0.50, 0.50), with 4 Se at 2.54 Å, 2 Mg at 2.95 Å, 2 Ge at 2.98 Å and 2 Cu at 2.63 Å. Form B, which is 0.40 eV higher, is at (0.50, 0.50, 0.25), with 4 Se at 2.44 to 2.52 Å, 1 Mg at 2.93 Å, 1 Ge at 3.02 Å and 4 Cu at 2.73 to 2.77 Å. Form C, which is 0.42 eV higher, is a pair of Cu atoms 2.38 Å apart, in place of one on a site of Cu. Form D, which is 0.43 eV higher, is at (0.33, 0.33, 0.18), with 3 Se at 2.39 to 2.43 Å, 1 Ge at 2.60 Å and 2 Cu at 2.41 Å.", "The limiting hop runs uphill nearly all the way, so the barrier is the interstitial's own energy at its upper end, from which it has next to no barrier against falling back.", "The barrier isn't corrected for the strain between the defect and its periodic copies, which is often worth 0.1 eV. The potential's correction, from a cell of 320 atoms (21.2 Å), wasn't applied, since not every form and saddle could be followed into that cell.", "Where the potential has the limiting hop's saddle, the moving Cu has 5 Se at 2.59 to 2.99 Å, 1 Ge at 2.69 Å and 2 Cu at 2.43 to 2.50 Å (of the other atoms the nearest is Mg, at 2.81 Å). If its nearest Se at the saddle had stayed where they are in the perfect crystal, they would be 2.49 to 3.06 Å away.", "For comparison, r²SCAN by the DFT code puts the limiting saddle 0.31 eV above the same form of the interstitial, in the same supercell, where HSE06 has 0.38. r²SCAN's forces were already small for the interstitial, which it left as the potential had relaxed it.", "On the interstitial as the potential had relaxed it, HSE06 found forces of 0.25 eV/Å (rms), and took 1 step, which moved atoms by up to 0.08 Å. On the saddle as r²SCAN had relaxed it, HSE06 found forces of 0.21 eV/Å (rms), and took 1 step, which moved atoms by up to 0.09 Å.", "Of 17 candidate hops, the potential has a finished band for 15. The search dropped 2 of the 17 beforehand, for lying over about 5 eV halfway or for sliding to another resting place. With no correction for the cell's size, it has the limiting hop's top at 0.48 eV. The lowest hops that this calculation left to the potential are one from form C to form D, in which 2 atoms move together, by 1.66 and 1.62 Å, with its top at 0.50 eV; one from form B to form D, of 1.56 Å, at 0.50 eV; one from form C to form C, in which 2 atoms move together, by 2.06 and 2.06 Å, at 0.53 eV.", "HSE06's barrier was sought only for the easiest path. In the semilocal functional, the easiest path takes 0.31 eV, and joining hops into one network in all three directions takes 0.39 eV, by a calculation that rests partly on structures which only the potential relaxed.", "In the supercell the potential has 0.46 eV for the saddle that limits its own easiest path, and on the same structures, with no atom moved, a second potential, PET-OMat, has 0.41 eV."]}, "run_times": {"this_property": ["HSE06 single point (8 atoms, 75 k-points): 18 s on 16 vCPUs (Intel Xeon).", "HSE06 single point, 21 runs (65 atoms, 4 k-points, charged cell): 47 s to 2.5 min each on 32 vCPUs, summing to 30 min.", "r²SCAN single point, 3 runs: from 11 s (8 atoms, 75 k-points) to 86 s (65 atoms, 4 k-points, charged cell) on 4 vCPUs (Intel Xeon), summing to 2.9 min.", "r²SCAN single point, 11 runs (65 atoms, 4 k-points, charged cell): 14 to 32 s each on 16 vCPUs, summing to 4.1 min.", "The learned potential PET-MAD, relaxations and nudged elastic bands for an interstitial's hops, then single points of the smaller cell in PET-OMat (65 atoms, at least 15 paths, minima and saddles relaxed again with 321 atoms): 13 min on 16 vCPUs (AMD EPYC).", "The learned potential PET-MAD, finite-difference Hessian to precondition DFT's steps, 8 runs (65 atoms): 28 to 57 s each on 4 vCPUs, summing to 4.8 min.", "Together these used 22 vCPU-hours."]}}